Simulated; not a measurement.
{"what": "the F 1s, In 3d, Zn 2p and O 1s XPS lines at a defect", "defect": "a vacancy of O", "passivant": "F", "place": "6.4 Å into the amorphous InGaZnO₄ from interface 1, amorphous InGaZnO₄ under amorphous Al₂O₃", "stack": "amorphous Al₂O₃ on amorphous InGaZnO₄", "series": ["XPS lines: F at the O vacancy of amorphous InGaZnO₄ in a stack of amorphous Al₂O₃ on amorphous InGaZnO₄, by its depth at interface 1, amorphous InGaZnO₄ under amorphous Al₂O₃"], "model": "The clean cell has 270 atoms and is 11.0 × 11.0 Å in the plane. It repeats 14 Å of amorphous InGaZnO₄ and 11 Å of amorphous Al₂O₃, with no vacuum. The periodic stack has 14 Å of amorphous InGaZnO₄ and 11 Å of amorphous Al₂O₃, with two abrupt interfaces and no hydrogen. Both glasses were melted and quenched together, with walls to keep their cations from mixing, on the learned potential NEP89, and then annealed on the learned potential PET-MAD, while a restraint kept the layers from polarising along the normal. This one was chosen from 8 that r²SCAN relaxed, by their energies, gaps, built-in fields and odd coordinations. r²SCAN aged it by keeping whichever of 630 local disturbances lowered it, and relaxed its atoms and its period at a fixed area. The disorder of so small a cell leaves a built-in field of about 0.4 V/nm in the amorphous InGaZnO₄, in r²SCAN. It is one model of many possible local structures.", "method": "XPS binding energies by ΔSCF in VASP 6.6.1, with plane waves to 420 eV and PAW potentials, in the screened hybrid HSE06, the meta-GGA r²SCAN and the GGA PBEsol, each self-consistent. A binding energy is the total energy with one core electron taken from one atom, less the ground state's, with the atoms held. The valence electrons relax about the hole. The hole is spherical and has no spin, and the other core electrons are frozen, so there are no multiplets, spin–orbit splittings, satellites or widths. The structures were relaxed beforehand in our DFT code's HSE06. The runs have the one k-point (¼, ¼, ¼). The electron leaves the cell, and the hole's periodic images are removed by this study's own solution of Komsa and Pasquarello's model, with the layers' calculated optical permittivities. That leaves a lone hole at its nearest interface, with the thick layer on each side going on for ever, and with any layer of under 8.5 Å between them as it is. No layer has free carriers. The defect has the lowest form that a search found near its site, from starts that were built by rule or proposed by learned potentials. It's named as it was built, and its bonds show what it became. Only a few of the added and near atoms have a hole. Most near ones were picked for a bond to an added atom or for the largest change of their potential in our DFT code, so they aren't typical. Each charge has the spin that a search for lower electronic states found in our DFT code, and keeps it with the hole. Of the charges that stayed at the defect, those given are up to three that HSE06 has lowest as the Fermi level crosses the upper half of the gap of amorphous InGaZnO₄, with the one at its top, and the neutral one of a bare O vacancy. None under −4 was tried, and those over +4 only for some impurities and added protons. The defect's own images are removed by that model too, with static permittivities, and its cell is lined up with the clean stack at the far atoms. The PAW files are Al_GW, F, Ga_d, In_d, O and Zn. VASP's warning from BRMIX comes once, as a charged cell's run starts from neutral atoms' densities, and is harmless there. Where mixing didn't settle, a run went on by direct minimisation, and any error from FEXCP is that first try's.", "known_errors": "Against measurements, this study's HSE06 values (r²SCAN's at metals) were off on average by 0.32 eV (28.4%) in 55 shifts of atoms at interfaces or defects (with the right sign in 50 of the 51 of 0.3 eV or more), 0.33 eV (12.1%) in 16 shifts between layers (with the right sign in 16 of the 16 of 0.3 eV or more) and 0.42 eV (42% of a typical shift of 1 eV) in 38 lines counted from another element's or from a metal's Fermi level. Our marks are 25% with nine right signs in ten for each of the first two groups, and 0.5 eV for the third. By those, the first misses. Without GeO₂'s values, whose miss led us to change Ge's PAW file, the first group was 0.29 eV (26.6%) off, and the first misses. 49 more measured values have no calculated one. A measured peak's assignment to a bonding is itself often inferred, and some were measured on another shell, as Ga's and Ge's 3d. Of the shifts in the first two groups, In's 2 were 0.20 eV (41%) off, too small; O's 12 were 0.50 eV (32.1%) off. As a test of the frozen core, HSE06's shifts between gas molecules were set against all-electron ΔSCF in PySCF: F 1s was, on average over 9 shifts, 0.05 eV (3%) off, mostly too large; In 3d was, in one shift, within 0.01 eV (1%); Zn 2p was, on average over 2 shifts, 0.07 eV (5%) too small; O 1s was, on average over 15 shifts, 0.02 eV (1%) off. In r²SCAN, a cell of twice the area moved six shifts in three clean stacks by up to 0.04 eV (4% of a shift of 1 eV), and a 4 × 4 mesh of k-points by up to 0.01. A shift between two layers includes this model's interface dipole. Its error can only be judged from the band offsets, which have the functional's own error too. In our DFT code's HSE06 its barrier for holes from amorphous InGaZnO₄ into amorphous Al₂O₃, as a mean over its interfaces, is 1.21 eV (127%) under one laboratory's measurement, and has the opposite sign, so which side's band edge is the higher is probably wrong here. Over this study's defects the size checks average 0.02, 0.03 and 0.07 eV at charges 0, ±1 and ±2 (about 9, 3 and 6% of the initial-state changes), though far-reaching forms have none. At ±3 and ±4, where few have one, the correction for the defect's images averages 0.4 eV (25%). No higher charge has one, so those are the least sure. ", "notes": ["With the defect in charge +1, 4 bonds beyond the defect's own atoms have formed or broken, so the changes include a rearrangement of the stack."], "conventions": "A shift is positive where the binding energy is higher, and counts from a layer's mean line in the clean stack: In 3d, Zn 2p and O 1s from that of the amorphous InGaZnO₄ and O 1s from that of the amorphous Al₂O₃. A mean line is that of the layer's regular inner atoms, with their mean initial state and the mean screening of up to three of them. A shift's initial-state part is that of the core's Kohn–Sham level in the ground state, and its final-state part is the rest, which comes from how the hole is screened. Where both layers have an element, each atom's shift counts from the layer in which it lies. No shift between the two layers is given, since this model's interface dipole is probably far from a real stack's. Each binding energy is calculated as a difference from the same line in a gas, and put on an absolute scale by the measured F 1s at 694.23 eV in HF (as given in Huang, J. Chem. Theory Comput., 20, 7990, 2024), Zn 2p₃/₂ at 1029.1 eV in Zn (as given in J. Chem. Phys., 68, 696, 1978) and O 1s at 539.9 eV in H₂O (as given in Huang, J. Chem. Theory Comput., 20, 7990, 2024). A shift uses no measured value. The valence edge of amorphous InGaZnO₄ is its bulk's, at the layer's middle in the clean stack, in each functional's own bands, and a crystal's includes spin–orbit coupling. Its distance from this cell's last filled level is our DFT code's, with r²SCAN's for PBEsol. A measurement from the Fermi level is higher by that level's height over the edge. An IAO charge is an atom's charge in our DFT code's intrinsic atomic orbitals, in HSE06, without the hole. Atoms keep their numbers in the clean stack. A depth counts from the plane that divides two layers, which an interface's own atoms can lie on either side of. Interface 1 is amorphous InGaZnO₄ under amorphous Al₂O₃. Interface 2 is amorphous InGaZnO₄ over amorphous Al₂O₃. Added atoms follow the last. A change is an atom's binding energy with the defect, less its own in the clean stack. Places in Å count from the defect's centre, with z across the layers.", "mean_lines_of_the_clean_stack": [{"line": "In 3d", "layer": "amorphous InGaZnO₄", "inner_atoms": 13, "of_which_a_hole_counts_in_the_mean": 3, "shift_eV": "the zero", "In 3d binding energy from the valence edge of amorphous InGaZnO₄, less that of gaseous InCl₃ from the vacuum, eV": {"HSE06": -11.09, "r²SCAN": -10.32, "PBEsol": -10.08}, "standard_deviation_of_their_initial_state_shifts_in_PBEsol_eV": 0.17, "slope_of_the_layer's_initial_state_shifts_along_z_in_PBEsol_eV_per_nm": -0.08, "part of the line that is screening by the other layers, in the continuum model, eV": 0.02}, {"line": "Zn 2p", "layer": "amorphous InGaZnO₄", "inner_atoms": 12, "of_which_a_hole_counts_in_the_mean": 3, "shift_eV": "the zero", "Zn 2p₃/₂ binding energy from the valence edge of amorphous InGaZnO₄, eV": {"HSE06": 1019.09, "r²SCAN": 1019.77, "PBEsol": 1019.91}, "standard_deviation_of_their_initial_state_shifts_in_PBEsol_eV": 0.21, "slope_of_the_layer's_initial_state_shifts_along_z_in_PBEsol_eV_per_nm": -0.08, "part of the line that is screening by the other layers, in the continuum model, eV": 0.03}, {"line": "O 1s", "layer": "amorphous InGaZnO₄", "inner_atoms": 45, "of_which_a_hole_counts_in_the_mean": 3, "shift_eV": "the zero", "O 1s binding energy from the valence edge of amorphous InGaZnO₄, eV": {"HSE06": 527.74, "r²SCAN": 528.57, "PBEsol": 528.93}, "standard_deviation_of_their_initial_state_shifts_in_PBEsol_eV": 0.34, "slope_of_the_layer's_initial_state_shifts_along_z_in_PBEsol_eV_per_nm": -0.08, "part of the line that is screening by the other layers, in the continuum model, eV": 0.02}, {"line": "O 1s", "layer": "amorphous Al₂O₃", "inner_atoms": 40, "of_which_a_hole_counts_in_the_mean": 3, "shift_eV": "the zero", "standard_deviation_of_their_initial_state_shifts_in_PBEsol_eV": 0.42, "slope_of_the_layer's_initial_state_shifts_along_z_in_PBEsol_eV_per_nm": 0.22, "part of the line that is screening by the other layers, in the continuum model, eV": -0.05}], "the_same_atoms_in_the_clean_stack": [{"atom": "In33", "place": "6.0 Å into the amorphous InGaZnO₄ from interface 2", "bonds_angstrom": {"O247": 2.048, "O75": 2.083, "O67": 2.147, "O237": 2.238, "O243": 2.262}, "iao_charge": 1.1, "In 3d shift, eV": {"HSE06": -0.01, "r²SCAN": -0.01, "PBEsol": -0.01}, "parts_of_PBEsol's_shift_eV": {"initial_state": 0.01, "final_state": -0.02}}, {"atom": "Zn50", "place": "6.8 Å into the amorphous InGaZnO₄ from interface 1", "bonds_angstrom": {"O258": 1.974, "O195": 2.002, "O224": 2.043, "O75": 2.081, "O243": 2.276}, "iao_charge": 1.53, "Zn 2p shift, eV": {"HSE06": -0.44, "r²SCAN": -0.42, "PBEsol": -0.39}, "parts_of_PBEsol's_shift_eV": {"initial_state": -0.41, "final_state": 0.02}}, {"atom": "O237", "place": "6.8 Å into the amorphous InGaZnO₄ from interface 1", "bonds_angstrom": {"Zn56": 2.008, "Zn54": 2.01, "In21": 2.207, "In33": 2.238}, "iao_charge": -1.1, "O 1s shift, eV": {"HSE06": -0.32, "r²SCAN": -0.31, "PBEsol": -0.26}, "parts_of_PBEsol's_shift_eV": {"initial_state": -0.14, "final_state": -0.12}}], "with_the_defect": [{"charge": "+1", "net_spin_moment_mu_B": 0, "Fermi levels at which our DFT code's HSE06 has it lowest of the charges that stayed at the defect, in eV over the valence edge of amorphous InGaZnO₄ where that layer comes nearest, in a gap of 2.62 eV": [0.0, 2.62], "place": "6.0 Å into the amorphous InGaZnO₄ from interface 1", "new_bonds_angstrom": {"In33–O242": 2.45, "In36–F271": 2.12, "Zn56–F271": 2.02, "Zn58–O257": 2.06}, "broken_bonds_angstrom": {"In30–O242": 3.03, "Zn58–O243": 3.27}, "atoms_with_a_hole": [{"atom": "F271", "which": "added", "place": "6.0 Å into the amorphous InGaZnO₄ from interface 1", "bonds_angstrom": {"Zn56": 2.023, "In36": 2.117}, "bond_angles_degrees": [100], "iao_charge": -0.61, "F 1s binding energy from the valence edge of amorphous InGaZnO₄, eV": {"HSE06": 682.44, "r²SCAN": 683.33, "PBEsol": 683.45}}, {"atom": "In33", "which": "2.4 Å from the defect's centre", "place": "6.0 Å into the amorphous InGaZnO₄ from interface 2", "bonds_angstrom": {"O247": 2.077, "O243": 2.097, "O237": 2.151, "O67": 2.238, "O242": 2.445}, "iao_charge": 1.12, "In 3d shift, eV": {"HSE06": 0.31, "r²SCAN": 0.3, "PBEsol": 0.24}, "parts_of_PBEsol's_shift_eV": {"initial_state": 0.24, "final_state": 0.0}, "change_eV": {"HSE06": 0.31, "r²SCAN": 0.31, "PBEsol": 0.25}, "parts_of_PBEsol's_change_eV": {"initial_state": 0.23, "final_state": 0.02}}, {"atom": "Zn50", "which": "2.4 Å from the defect's centre", "place": "6.9 Å into the amorphous InGaZnO₄ from interface 1", "bonds_angstrom": {"O195": 1.956, "O258": 1.972, "O224": 2.02, "O243": 2.074}, "iao_charge": 1.53, "Zn 2p shift, eV": {"HSE06": -0.2, "r²SCAN": -0.19, "PBEsol": -0.2}, "parts_of_PBEsol's_shift_eV": {"initial_state": -0.23, "final_state": 0.03}, "change_eV": {"HSE06": 0.24, "r²SCAN": 0.22, "PBEsol": 0.2}, "parts_of_PBEsol's_change_eV": {"initial_state": 0.18, "final_state": 0.02}}, {"atom": "O237", "which": "2.7 Å from the defect's centre", "place": "6.9 Å into the amorphous InGaZnO₄ from interface 1", "bonds_angstrom": {"Zn56": 1.967, "Zn54": 2.048, "In33": 2.151, "In21": 2.303}, "iao_charge": -1.09, "O 1s shift, eV": {"HSE06": 0.18, "r²SCAN": 0.17, "PBEsol": 0.16}, "parts_of_PBEsol's_shift_eV": {"initial_state": 0.28, "final_state": -0.12}, "change_eV": {"HSE06": 0.5, "r²SCAN": 0.47, "PBEsol": 0.42}, "parts_of_PBEsol's_change_eV": {"initial_state": 0.42, "final_state": 0.0}}], "near_atoms_angstrom": {"F271": [0.0, 0.0, 0.0], "Zn56": [1.4, 1.11, 0.95], "In36": [0.75, -1.94, 0.39], "Zn50": [-1.93, 1.03, -0.88], "In33": [0.93, 0.41, -2.21], "O243": [-1.07, -0.23, -2.28], "O224": [-1.58, 1.73, 0.98], "O206": [2.13, -0.65, 1.41], "O237": [1.87, 1.77, -0.84], "O245": [-1.3, -2.5, 0.43], "O242": [1.93, -1.67, -1.42], "Ga13": [-2.99, -1.67, 0.35], "O241": [0.93, 2.64, 2.07], "O258": [-3.51, 0.08, -0.19], "Ga6": [-2.71, 0.9, 2.16], "O85": [-2.84, -0.96, 2.17], "Ga17": [-1.69, -1.92, -2.7]}, "PBEsol's initial-state changes of the near atoms' lines, with no hole, eV": {"Zn56 2p": 0.47, "In36 3d": 0.25, "Zn50 2p": 0.18, "In33 3d": 0.23, "O243 1s": 0.07, "O224 1s": 0.13, "O206 1s": 0.42, "O237 1s": 0.42, "O245 1s": 0.2, "O242 1s": 0.22, "Ga13 2p": 0.15, "O241 1s": 0.19, "O258 1s": 0.09, "Ga6 2p": 0.15, "O85 1s": 0.16, "Ga17 2p": 0.08}}], "agreement_of_the_functionals_on_the_changes": {"margin": 0.1, "all methods": {"on_each_atom's_sign": {"agree": 3, "disagree": 0}, "on_each_pair's_order": {"agree": 2, "disagree": 0, "too_close_to_tell": 1}}, "r²SCAN against HSE06": {"on_each_atom's_sign": {"agree": 3, "disagree": 0}, "on_each_pair's_order": {"agree": 2, "disagree": 0, "too_close_to_tell": 1}, "mean_difference": -0.0167, "mean_absolute_difference_as_percent_of_the_mean_size": 4.8, "mean_absolute_difference_in_changes_between_atoms_as_percent_of_their_mean_size": 11.5}, "PBEsol against HSE06": {"on_each_atom's_sign": {"agree": 3, "disagree": 0}, "on_each_pair's_order": {"agree": 2, "disagree": 0, "too_close_to_tell": 1}, "mean_difference": -0.06, "mean_absolute_difference_as_percent_of_the_mean_size": 17.1, "mean_absolute_difference_in_changes_between_atoms_as_percent_of_their_mean_size": 15.4}}, "median minutes for one hole on 32 CPUs, with each functional starting from the last one's orbitals": {"PBEsol": 6.2, "r²SCAN": 5.8, "HSE06": 58.6}, "run_times": ["single points of the ground state in VASP, in PBEsol, then r²SCAN, then HSE06, 2 runs (270 atoms): 5,616 to 6,063 s each on 32 vCPUs (AMD EPYC).", "single points with a core hole in VASP, in PBEsol, then r²SCAN, then HSE06, 19 runs (270 atoms): 3,298 to 5,340 s each on 32 vCPUs (AMD EPYC, Intel Xeon)."]}